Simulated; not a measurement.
{"formula": "Cs2KCd2Br7", "space_group": "I4/mmm", "property": "electric field gradients and quadrupole couplings", "method": {"name": "r²SCAN+rVV10", "program": "dft", "known_error": "In our tests on 74 crystals, 83 quadrupole couplings of various elements lay typically 10% from the measured ones, and within 25% four times in five, though small ones can be far off."}, "notes": ["The gradients are for atoms at rest. Vzz is the tensor's principal value of largest size. A coupling is the size of eQVzz/h, for the isotope's tabulated quadrupole moment Q (Stone, IAEA, INDC(NDS)-0833, 2021). A site's number counts its element's sites in the structure's order.", "The remaining notes are on the crystal's structure and ground state.", "The gap of a halide in r²SCAN+rVV10 is typically 25 to 35% too narrow, by our tests."], "structure": {"cell": {"a": 5.475, "c": 28.164}, "sites": [["Cs", "4e", 0, 0, 0.1784], ["K", "2a", 0, 0, 0], ["Cd", "4e", 0, 0, 0.4014], ["Br", "2b", 0, 0, 0.5], ["Br", "4e", 0, 0, 0.3056], ["Br", "8g", 0, 0.5, 0.0901]], "relaxed_in": "r²SCAN+rVV10", "starting_structure": "a calculated one from the Alexandria database"}, "values": {"sites": {"Cs": {"Vzz_1e21_V_per_m2": -1.48, "asymmetry": 0.0, "isotope": "133Cs", "quadrupole_coupling_size_MHz": 0.123, "highest_NQR_line_MHz": 0.026}, "K": {"Vzz_1e21_V_per_m2": 0.174, "asymmetry": 0.0, "isotope": "39K", "quadrupole_coupling_size_MHz": 0.254, "highest_NQR_line_MHz": 0.127}, "Cd": {"Vzz_1e21_V_per_m2": -2.55, "asymmetry": 0.0}, "Br1": {"Vzz_1e21_V_per_m2": 26.3, "asymmetry": 0.0, "Vzz_axis": "along c (towards a neighbouring Cd)", "isotope": "79Br", "quadrupole_coupling_size_MHz": 196, "highest_NQR_line_MHz": 98.1}, "Br2": {"Vzz_1e21_V_per_m2": 17.3, "asymmetry": 0.0, "Vzz_axis": "along c (towards a neighbouring Cd)", "isotope": "79Br", "quadrupole_coupling_size_MHz": 129, "highest_NQR_line_MHz": 64.4}, "Br3": {"Vzz_1e21_V_per_m2": 24.1, "asymmetry": 0.06, "Vzz_axis": "at right angles to c (towards a neighbouring Cd)", "isotope": "79Br", "quadrupole_coupling_size_MHz": 180, "highest_NQR_line_MHz": 89.9}}}, "ground_state": {"method": "r²SCAN+rVV10", "program": "dft", "energy_above_hull_meV_per_atom": 40, "magnetic_order": "none"}, "notes_on_the_results": {"notes": ["By Löwdin's projections, Br1's p orbital along the axis of Vzz holds 1.78 electrons, and the two across it 1.95 each on average; Br2's p orbital along the axis of Vzz holds 1.77 electrons, and the two across it 1.88 each on average; Br3's p orbital along the axis of Vzz holds 1.79 electrons, and the two across it 1.91 each on average. These counts move charge from anions to cations, so they compare only between sites with like neighbours, and to about 0.03 electron. In our tests an imbalance of under 0.2 electron followed the gradient poorly."]}, "run_times": {"this_property": ["r²SCAN+rVV10 single point with electric field gradients (12 atoms, 100 k-points): 25 s on 4 vCPUs (Intel Xeon).", "r²SCAN+rVV10 single point (12 atoms, 100 k-points): 28 s on 4 vCPUs (Intel Xeon).", "Together these used 3.5 vCPU-minutes."]}}